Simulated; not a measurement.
{"formula": "CoGe4", "space_group": "I4/mmm", "property": "Bader charges", "method": {"name": "r²SCAN, with Bader's analysis of the density", "program": "our DFT code", "known_error": "In our tests on over 100 crystals, our DFT code's and VASP's mean charges of an element differed by 0.01 e in the median, and by about 0.3 e at most, in perchlorates, where our DFT code's match a calculation with all the electrons."}, "notes": ["A Bader charge is not an oxidation state: in a salt it's usually smaller, and in an alloy it also counts how the atoms share the space.", "Our own script averages the atoms' charges, and gives any maximum of the density on a bond between two like atoms of a non-metal or metalloid to those atoms.", "Electrons between the atoms, as in an electride, count as an atom's unless the density has a maximum there.", "The remaining notes are on the crystal's structure and ground state.", "r²SCAN puts the magnetic metals Cr, Fe and Co too low in energy beside many of their compounds, so one that has been made can seem unstable, most of all where that element is among its competing phases."], "caution": "The crystal's structure or ground state is in some doubt; see the notes after the results.", "structure": {"cell": {"a": 3.931, "c": 10.703}, "sites": [["Co", "2a", 0, 0, 0], ["Ge", "8g", 0, 0.5, 0.1319]], "relaxed_in": "r²SCAN", "starting_structure": "a guess, made by putting other elements into a structure that a learned potential had relaxed, and scaling its cell"}, "values": {"mean_charges_e": {"Co": -0.22, "Ge": 0.05}, "mean_basin_volumes_Å3": {"Co": 11.9, "Ge": 17.7}}, "ground_state": {"method": "r²SCAN", "program": "our DFT code", "energy_above_hull_meV_per_atom": 147, "magnetic_order": "none"}, "notes_on_the_results": {"notes": ["The remaining notes are on the crystal's structure and ground state.", "The crystal's relaxation moved far from the starting structure.", "The crystal's relaxation began in space group Ccce with 10 atoms in the primitive cell, and ended within 0.03 Å of the higher symmetry of space group I4/mmm.", "Another structure of this formula, one built by analogy in space group P3_121, lies 6 meV per atom below the crystal."]}, "run_times": {"this_property": ["Our DFT code, r²SCAN single point with Bader charges (10 atoms, 640 k-points): 46 s on 4 vCPUs (AMD EPYC)."]}}